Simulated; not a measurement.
{"formula": "Sc6InP2Se3", "space_group": "C2/m", "property": "optical response and colour of a metal", "method": {"name": "r²SCAN", "program": "dft", "known_error": "In our tests on 21 metals, its reflectance near 633 nm missed the measured one by 4 percentage points in the median, but by 19 to 28 in copper, TiN and AuAl₂, and in an earlier test by 38 in VN."}, "notes": ["The spectrum is that of independent particles, without local fields or spin–orbit coupling. The free electrons' damping isn't calculated, but taken as 0.1 eV. The transitions between bands are smeared by 0.1 eV, and their lifetimes, which would smooth peaks and dips, are left out.", "A reflectance is a flat surface's at normal incidence, and the colour is that of its mirror reflection in daylight. They and ε are means over polarisations. The film is free-standing and has that mean ε, and the sunlight is AM1.5G. The sphere is far smaller than the wavelength, and a value for a range is a mean over photon energy.", "The lowest plasmon is taken as the first energy at which ε₁ rises through zero with an ε₂ under 2, or under 5 if that zero is sharp. The strongest peak of energy loss can lie far higher. Over 8 eV ε₁ often grazes zero, so the plasmon can be many eV wide, and another zero could have counted. Its energy hasn't been tested against measurement."], "values": {"unscreened_plasma_energy_of_free_electrons_eV": 2.92, "least_unscreened_plasma_energy_over_polarisations_eV": 2.45, "polarisation_of_plasmon_and_onset": "in the direction in which the crystal conducts best", "lowest_plasmon_eV": 17.57, "interband_onset_eV": null, "reflectance_percent": {"450 nm": 31, "550 nm": 35, "633 nm": 40, "650 nm": 41}, "permittivity_at_633_nm": {"ε1": 1.2, "ε2": 10}, "interband_ε2": {"0.5 eV": 31, "0.75 eV": 20, "1 eV": 18, "1.25 eV": 16, "1.5 eV": 14, "2 eV": 9.7, "3 eV": 7.5, "5 eV": 8.7}, "colour_CIELAB": {"L*": 66, "a*": 4, "b*": 6, "C*": 7}, "sunlight_absorbed_by_an_opaque_piece_percent": 56, "daylight_through_a_10_nm_film_percent": 46, "width_of_hyperbolic_range_eV": 0.0, "absorption_of_a_small_sphere_in_water_um2_per_um3": {"400 to 700 nm": 19, "700 to 1350 nm": 9.2}, "mean_interband_ε2_from_800_to_2500_nm": 19}, "structure": {"cell": {"a": 16.978, "b": 3.802, "c": 7.91, "beta": 103.79}, "sites": [["Sc", "4i", 0.1713, 0, 0.1047], ["Sc", "4i", 0.1741, 0, 0.5706], ["Sc", "4i", 0.4943, 0, 0.7344], ["In", "2a", 0, 0, 0], ["P", "4i", 0.3322, 0, 0.6634], ["Se", "2c", 0, 0, 0.5], ["Se", "4i", 0.3341, 0, 0.1695]], "relaxed_in": "r²SCAN", "starting_structure": "a calculated one from the Alexandria database"}, "ground_state": {"method": "r²SCAN", "program": "dft", "energy_above_hull_meV_per_atom": 92, "magnetic_order": "none"}, "notes_on_the_results": {"notes": ["The free electrons' plasma energy is 2.92 eV (3.2 along b, 3.1 at 34° from a and 2.5 at 20° from c). The plasmon is given for light polarised in the direction in which the crystal conducts best. That polarisation's ε₁ first rises through zero at 1.70 eV, but with an ε₂ of 8.8 that is too damped to count as a plasmon. The lowest zero that is sharp, or has little loss, is the plasmon at 17.57 eV.", "Up to 8 eV, the mean ε₂ of the transitions between bands has a local peak of 8.7 at 5.0 eV. For light polarised in the direction in which the crystal conducts best, the ε₂ of the transitions between bands is already over 1 at 0.3 eV, the lowest energy that is looked at, so no onset is given. A clear window, in which it stays under 1 just above the plasmon, is looked for only where the plasmon lies under 5 eV.", "At 633 nm, by axis, ε is −0.13 + 12i at 33° from a, 1.3 + 8.1i along b and 2.3 + 10i at 20° from c. Depending on the polarisation, the reflectance runs from 36 to 46%, a contrast of 10 points.", "The absorption of a small sphere of it in water has no strong, clear peak between 0.5 and 5 eV, but rises to 44 μm² per μm³ by 5 eV. The sphere's plasmon needs ε₁ near −3.5 and a small ε₂.", "From 5.20 eV to 7.09 eV, ε₁ is negative for one polarisation and positive for another, and that is the widest of several such stretches. But to count as hyperbolic it has to be larger in size than ε₂ in both, and no such range is 0.05 eV wide. Within that stretch it comes nearest at 6.36 eV, where ε is −0.67 + 5.8i at 49° from c and 0.69 + 6.0i at 35° from a."]}, "run_times": {"this_property": ["r²SCAN single point with independent-particle optics (12 atoms, 288 k-points, 144-point k-mesh for the optics, 171 bands, k·p interpolation between the k-points): 32 s on 16 vCPUs (AMD EPYC)."]}}